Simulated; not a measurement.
{"formula": "Na3MoO4Cl", "space_group": "P4/nmm", "property": "relaxed structure and ground state", "method": {"name": "PBE+U (U = 4.38 eV on Mo)", "program": "dft", "in_general": "The crystal is relaxed with density functional theory in a plane-wave PAW code, using PBE+U, with spin. That is PBE, a GGA functional, with Dudarev's U of 2.4 eV on V, 2.8 eV on Cr, 3.9 eV on Mn, 3.5 eV on Fe, 3.32 eV on Co, 6.2 eV on Ni, 4.38 eV on Mo and 6.2 eV on W. DFT starts from a learned potential's guess (PET-MAD or PET-OMat) where that lies near the starting structure, and from the starting structure too where the guess goes far. A few collinear magnetic orders are tried wherever a moment survives, and the relaxation keeps the starting symmetry unless such an order, or an order of the orbitals, lowers it. All this is at 0 K, for perfectly ordered crystals, without zero-point energy, spin–orbit coupling or long-range dispersion forces. Each U acts on the metal's d orbitals, made orthogonal to its neighbours' orbitals. The values are those that Wang et al. use (2021, Sci. Rep. 11, 15496), but we refitted V's, Cr's and Fe's to measured enthalpies, since theirs act on other orbitals and are too strong on these. With a U the d electrons can settle in several states. So where a magnetic ion's electrons have a choice of orbitals, or a magnet has little or no gap, the DFT code searches for the lowest state within the cell. Where its orbitals have less symmetry than the crystal, the atoms are free to follow.", "caveats": ["The reference energies of O₂, F₂, Cl₂ and each metal with a U, and most values of U, were fitted to measured formation enthalpies, which may have included this crystal's."]}, "structure": {"origin_choice": 2, "cell": {"a": 7.591, "c": 5.404}, "sites": [["Na", "2c", 0.25, 0.25, 0.3639], ["Na", "4d", 0, 0, 0], ["Mo", "2b", 0.75, 0.25, 0.5], ["O", "8i", 0.25, 0.5619, 0.3021], ["Cl", "2c", 0.25, 0.25, 0.8484]], "relaxed_in": "PBE+U (U = 4.38 eV on Mo)", "starting_structure": "a measured one from the Crystallography Open Database", "before_relaxation": {"space_group": "P4/nmm", "origin_choice": 2, "cell": {"a": 7.494, "c": 5.341}, "sites": [["Na", "2c", 0.25, 0.25, 0.3642], ["Na", "4d", 0, 0, 0], ["Mo", "2b", 0.75, 0.25, 0.5], ["O", "8i", 0.25, 0.5616, 0.3025], ["Cl", "2c", 0.25, 0.25, 0.8478]]}}, "values": {"volume_Å3_per_atom": 17.3, "density_g_per_cm3": 2.82, "formation_energy_eV_per_atom": -2.117, "band_gap_eV": 4.34, "least_direct_gap_eV": 4.36, "magnetic_order": "none"}, "measured": ["Measured at an unlisted temperature: a = 7.494 Å and c = 5.341 Å (Han et al., Journal of Solid State Chemistry, 2016; COD 1561543). The relaxed volume is 3.8% larger. In the measured cell, the relaxed fractional coordinates put every atom within 0.01 Å of its measured place."], "notes_on_the_results": {"notes": ["Relaxed Na₃MoO₄Cl: space group P4/nmm, 18 atoms in the primitive cell, 17.30 Å³ per atom, 2.82 g/cm³", "Neighbours: Na1 has 4 O at 2.39 Å and 2 Cl at 2.62 and 2.79 Å [NaO₄Cl₂ octahedron, angles 82 to 98°]. Na2 has 4 O at 2.55 Å and 2 Cl at 2.81 Å [NaO₄Cl₂ octahedron, angles 79 to 101°]. Mo has 4 O at 1.78 Å [MoO₄ tetrahedron]. O has 1 Mo at 1.78 Å and 3 Na (1 at 2.39 and 2 at 2.55 Å). Cl has 6 Na (1 at 2.62, 1 at 2.79 and 4 at 2.81 Å). The shortest Na–Na distance is 3.33 Å and Na–Mo 3.81 Å.", "Formation energy: −2.117 eV per atom, from bcc Na (space group Im-3m), Mo's fitted energy, O₂'s fitted energy and Cl₂'s fitted energy.", "Magnetism: no moments survive from a start with parallel spins.", "Occupations of the d shells' natural orbitals, out of 1 for each spin, with U = 4.38 eV on Mo: Mo, 0.41, 0.40 × 4 in both spins.", "Band gap (PBE+U): 4.34 eV, indirect, from A to Γ. The least direct gap is 4.36 eV, at Γ."]}, "run_times": {"this_calculation": ["PBE+U single point, 2 runs (18 atoms): 10 s (45 k-points, spin-polarised) and 10 s (175 k-points) on 4 vCPUs (AMD EPYC).", "PBE+U relaxation (18 atoms, 45 k-points, 6 steps): 11 s on 4 vCPUs (AMD EPYC).", "PBE+U single point with band energies, 2 runs (18 atoms, 175 k-points): 11 s (bands at 23 k-points) and 12 s (bands at 39 k-points) on 4 vCPUs (AMD EPYC).", "Together these used 3.6 vCPU-minutes."]}}